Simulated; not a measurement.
{"formula": "Ba8Mn8O21", "space_group": "Pm", "property": "effective masses", "method": {"name": "r²SCAN+U without spin–orbit coupling or phonons, as the bare bands' conductivity masses, averaged over each edge's carriers at 300 K", "program": "The DFT code and BoltzTraP2 26.3.1"}, "notes": ["A carrier's mass is the harmonic mean over directions.", "The distance to the next band is the least at one k-point, among the states within 0.1 eV of the edge.", "The moments are held in their order, which a real crystal may have lost at 300 K. Another order, even of nearly the same energy, can halve or double a heavy mass.", "Values are capped at 50 mₑ. A heavier mass is only rough, and the interpolation's noise can make it far too light.", "These masses can depend strongly on the U, and with the same U two codes differed by a quarter in one of our tests. Real carriers in such a crystal may hop as small polarons, which are left out.", "Coordinates of k are in the reciprocal axes of the conventional cell.", "The remaining notes are on the crystal's structure and ground state.", "In our tests on oxides, the gap in r²SCAN with a U missed measured ones by 0.5 eV on average, and was about as often too wide as too narrow.", "r²SCAN+U can choose the wrong magnetic order, or give one to a crystal that really has none."], "caution": "Some of these results are doubtful; see the notes after them.", "values": {"electron_mass_mₑ": 15, "electron_masses_by_direction_mₑ": {"along a": 6.1, "along b": 30, "along c": "over 50"}, "electron_density_of_states_mass_mₑ": 8.4, "effective_density_of_conduction_states_at_300_K_per_cm3": 6.2e+20, "conduction_bottom_at": "Γ", "distance_to_the_next_conduction_band_of_its_spin_eV": 0.03, "hole_mass_mₑ": 5.2, "hole_masses_by_direction_mₑ": {"at 8° from a": 2.1, "at 8° from the normal to the ab plane": 9.4, "along b": "over 50"}, "hole_density_of_states_mass_mₑ": 6.2, "effective_density_of_valence_states_at_300_K_per_cm3": 3.8e+20, "valence_top_at": "zone-boundary point k = (0, 0.5, 0.5)", "distance_to_the_next_valence_band_of_its_spin_eV": 0.15}, "structure": {"cell": {"a": 5.688, "b": 9.361, "c": 9.896, "beta": 90.36}, "sites": [["Ba", "1a", 0, 0, 0], ["Ba", "1a", 0.4824, 0, 0.5004], ["Ba", "1b", 0.4953, 0.5, 0.8334], ["Ba", "1b", 0.9816, 0.5, 0.3304], ["Ba", "2c", 0.4821, 0.2624, 0.1687], ["Ba", "2c", 0.9828, 0.2202, 0.66], ["Mn", "2c", 0.0024, 0.1393, 0.3353], ["Mn", "2c", 0.4884, 0.1383, 0.833], ["Mn", "2c", 0.5044, 0.3591, 0.503], ["Mn", "2c", 0.987, 0.355, 0.9983], ["O", "1a", 0.2203, 0, 0.2588], ["O", "1a", 0.2698, 0, 0.7623], ["O", "1a", 0.4945, 0, 0.9781], ["O", "1a", 0.7032, 0, 0.7597], ["O", "1a", 0.9843, 0, 0.4801], ["O", "1b", 0.2043, 0.5, 0.054], ["O", "1b", 0.4827, 0.5, 0.3624], ["O", "1b", 0.7223, 0.5, 0.5842], ["O", "1b", 0.7691, 0.5, 0.0513], ["O", "2c", 0.2386, 0.2516, 0.9093], ["O", "2c", 0.2397, 0.2669, 0.4316], ["O", "2c", 0.4824, 0.2507, 0.672], ["O", "2c", 0.7378, 0.2512, 0.9085], ["O", "2c", 0.7373, 0.2344, 0.4048], ["O", "2c", 0.9803, 0.2407, 0.1699]], "relaxed_in": "r²SCAN+U (U = 1.7 eV on Mn)", "starting_structure": "a calculated one from the Materials Project"}, "ground_state": {"method": "r²SCAN+U", "program": "dft", "energy_above_hull_meV_per_atom": 0, "magnetic_order": "antiferromagnetic"}, "notes_on_the_results": {"notes": ["The conduction band comes within 0.02 eV of its bottom at the zone-boundary point k = (0, 0, 0.5) too.", "Electrons, whose edge lies at Γ: 6.09 mₑ along a, 30.1 along b and 320 along c, with a harmonic mean of 15.0. Their band comes within 0.02 eV of that edge at the zone-boundary point k = (0, 0, 0.5), where the gap counts as direct. Their density-of-states mass, with all bands and valleys, is 8.44 mₑ. At the edge's own wavevector, the next band of its spin lies 0.14 eV higher. Among the states within 0.1 eV of the edge, that vertical distance falls to about 0.03 eV.", "The valence band comes within 0.02 eV of its top at the zone-boundary point k = (0, 0, 0.5) too.", "Holes, whose edge lies at the zone-boundary point k = (0, 0.5, 0.5): 2.15 mₑ at 8° from a, 9.36 at 8° from the normal to the ab plane and 230 along b, with a harmonic mean of 5.21. Their band comes within 0.02 eV of that edge at the zone-boundary point k = (0, 0, 0.5), where the gap counts as direct. Their density-of-states mass, with all bands and valleys, is 6.15 mₑ. At the edge's own wavevector, the next band of its spin lies 0.26 eV lower. Among the states within 0.1 eV of the edge, that vertical distance falls to about 0.15 eV."], "on_the_method": {"known_error": "We have no test on magnets or on bands as narrow as its electrons' and holes', whose masses depend strongly on the functional and the U, and whose real carriers often hop as small polarons."}}, "run_times": {"this_property": ["r²SCAN+U single point with band energies, 4 runs (37 atoms, 96 k-points, spin-polarised): from 2.8 min (bands at 55 k-points) to 11 min (bands at 320 k-points) on 16 vCPUs (AMD EPYC), summing to 29 min.", "BoltzTraP2, band interpolation and Boltzmann transport (37 atoms, 12 bands, 311 irreducible k-points): 5 s on 4 vCPUs (AMD EPYC).", "Together these used 7.6 vCPU-hours."]}}